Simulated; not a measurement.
{"formula": "AgCuCo2F8", "space_group": "Cmmm", "property": "lattice thermal conductivity", "of": {"temperature_K": 300}, "method": {"name": "harmonic phonons by finite displacements in r²SCAN+U", "program": "Our DFT code for the forces and phonopy 4.13 for the interpolation, with our own scripts for the force constants and sums", "known_error": "In our tests of r²SCAN, 11 of 136 crystals with a measured structure had an imaginary mode, and in 7 crystals whose lowest mode was at 20i to 73i cm⁻¹, VASP's lay within 9 cm⁻¹ of it."}, "notes": ["The electrons are smeared by 0.15 eV, which weakens any anomaly that comes from the Fermi surface.", "r²SCAN can invent an imaginary mode in a magnetic metal: in our test it gave a stable ferromagnet (hcp Co) a large one, in two programs.", "The k-points can move a metal's low modes far: in our tests a denser mesh raised one by half in one metal, and made a large imaginary one real in another.", "Wavevectors q are in the reciprocal axes of the conventional cell.", "The remaining notes are on the crystal's structure and ground state.", "r²SCAN+U can choose the wrong magnetic order, or give one to a crystal that really has none."], "caution": "The crystal's structure or ground state is in some doubt; see the notes after the results.", "values": {"conductivity_W_per_m_K": null}, "structure": {"cell": {"a": 6.662, "b": 6.774, "c": 6.531}, "sites": [["Ag", "2a", 0, 0, 0], ["Cu", "2d", 0, 0, 0.5], ["Co", "4l", 0, 0.5, 0.2595], ["F", "4i", 0, 0.3204, 0], ["F", "4j", 0, 0.3066, 0.5], ["F", "8o", 0.2002, 0, 0.2867]], "relaxed_in": "r²SCAN+U (U = 2.3 eV on Co)", "starting_structure": "a calculated one from the Alexandria database"}, "ground_state": {"method": "r²SCAN+U", "program": "our DFT code", "energy_above_hull_meV_per_atom": 33, "magnetic_order": "ferrimagnetic"}, "notes_on_the_results": {"notes": ["No conductivity was calculated, since the Boltzmann equation needs every phonon to be real.", "There are imaginary modes at 1 of the 6 wavevectors that were calculated. The lowest calculated mode is 57i cm⁻¹ at q = (1/2, 1/2, 0). It has 73% of its kinetic energy on F and 27% on Co, and moves the atoms mostly along c. F moves furthest. So the crystal, as calculated, would distort at 0 K, unless zero-point motion prevents it. Heat can make such a structure stable, which harmonic phonons can't show.", "The remaining notes are on the crystal's structure and ground state.", "The ground state's Fermi level lies about 0.3 eV below a gap of about 0.3 eV, with 1 hole between them for every 12 atoms.", "The crystal comes out as a metal with its U, which suits insulators: a U favours moments, and an order of charges or orbitals that would open a gap can be missed."]}, "run_times": {"this_property": ["Our DFT code, r²SCAN+U single point, 70 runs (spin-polarised): from 22 s (12 atoms, 512 k-points) to 12 min (24 atoms, 600 k-points) on 16 vCPUs (AMD EPYC), summing to 5.1 h.", "phonopy, phonon spectrum and thermal properties from given force constants (12 atoms): 2 s on 4 vCPUs (Intel Xeon).", "phonopy, phonon density of states from given force constants (12 atoms): 2 s on 4 vCPUs (Intel Xeon).", "Together these used 82 vCPU-hours."]}}